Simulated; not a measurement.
{"formula": "Fe2B3", "space_group": "P6_3/mmc", "property": "relaxed structure and formation energy", "method": {"name": "r²SCAN", "program": "dft", "known_error": "On magnetic metals in our tests, it missed measured formation enthalpies by 0.08 eV per atom and volumes by 2% on average. Its competing phases and elements may have used any of our builds. Put on one zero, their energies agreed within 0.13 meV per atom in nine of ten, but about one magnetic run in fifty ended in another state."}, "notes": ["A learned potential took the relaxation's first steps, and DFT finished it. No distortion of lower symmetry was looked for, except any that an order of spins or orbitals brings, so the crystal may be unstable against one.", "The hull is built from a list of measured and predicted phases of these elements, in the same method. Most of those were relaxed by a learned potential and then loosely by DFT, which in a few left the potential's cell as it was.", "In our tests the cohesive energies of 22 transition metals missed by 0.4 eV per atom on average, and a compound carries its elements' errors in proportion.", "The states at the Fermi level are averaged over about 0.1 eV.", "A label such as B1 counts that element's sites, in the structure's order.", "The formation energy is relative to ferromagnetic bcc Fe and α-rhombohedral B.", "Our list of phases has no other structure of this formula, so none was compared.", "r²SCAN puts the magnetic metals Cr, Fe and Co too low in energy beside many of their compounds, so one that has been made can seem unstable, most of all where that element is among its competing phases. In our tests, the formation energies of CoSb, Co₂P, Zr₂Co, HfCo₂, FeGe, FeSi and Cr₃Si lay about 0.1 to 0.2 eV per atom above measured ones, but those of Pt's alloys with Cr or Fe (CrPt₃, FePt, FePt₃ and Fe₃Pt) lay about as far below."], "caution": "Some of these results are doubtful; see the notes after them.", "structure": {"cell": {"a": 2.75, "c": 11.824}, "sites": [["Fe", "4f", "1/3", "2/3", 0.6409], ["B", "2c", "1/3", "2/3", 0.25], ["B", "4f", "1/3", "2/3", 0.033]], "relaxed_in": "r²SCAN", "before_relaxation": {"source": "a calculated one from the Alexandria database", "space_group": "P6_3/mmc", "cell": {"a": 2.761, "c": 11.912}, "sites": [["Fe", "4f", "1/3", "2/3", 0.641], ["B", "2c", "1/3", "2/3", 0.25], ["B", "4f", "1/3", "2/3", 0.0324]]}}, "values": {"formation_energy_eV_per_atom": -0.042, "energy_above_hull_meV_per_atom": 170, "cohesive_energy_eV_per_atom": 5.62, "band_gap_eV": 0.0, "states_at_fermi_level_per_eV_per_atom": 0.26, "unenhanced_sommerfeld_coefficient_mJ_per_K2_per_mol_of_atoms": 0.61, "density_g_per_cm3": 6.18, "volume_Å3_per_atom": 7.74, "magnetic_order": "antiferromagnetic", "kind_of_order_is_decided_in_this_method": false, "net_moment_μB_per_formula_unit": 0.0, "dimensions_of_bonding": 3, "is_polar": false, "nearest_neighbours_Å": {"B–B": 1.77, "Fe–B": 2.04}, "neighbours": {"Fe": "7 B (3 at 2.04, 3 at 2.05 and 1 at 2.06 Å) and 7 Fe (1 at 2.58 and 6 at 2.75 Å)", "B1": "6 Fe at 2.05 Å", "B2": "3 B at 1.77 Å and 4 Fe (3 at 2.04 and 1 at 2.06 Å)"}, "lowest_mixture_of_other_formulas": [{"formula": "FeB", "space_group": "Cmcm", "share_of_atoms": 0.8, "formation_energy_eV_per_atom": -0.265, "structure_is_from": "the Materials Project"}, {"formula": "B", "share_of_atoms": 0.2}], "energy_above_that_mixture_meV_per_atom": 170}, "notes_on_the_results": {"notes": ["The relaxed crystal is itself among the listed phases, one built by analogy with a form of Ru₂B₃.", "The magnetic order is undecided, since the lowest states are too close to rank with confidence. DFT often gives a metal weak moments that the real one lacks, so this one's may not be real.", "In its magnetic order, a distortion strains the crystal by up to 0.3%, which is averaged out in the structure that is given.", "Its electrons could fill whole bands, but these overlap the next by at least 1.34 eV."]}, "run_times": {"relaxation_and_ground_state": ["The learned potential PET-OMat, first guess at the structure, which DFT may not use (10 atoms): 13 s on 4 vCPUs (AMD EPYC).", "r²SCAN single point, 17 runs (10 atoms): from 5 s (507 k-points, light settings) to 30 s (1,620 k-points, spin-polarised) on 4 vCPUs (AMD EPYC), summing to 3.8 min.", "r²SCAN single point, 7 runs (20 atoms, spin-polarised): from 9 s (294 k-points, light settings) to 26 s (810 k-points) on 16 vCPUs (AMD EPYC), summing to 86 s.", "r²SCAN relaxation, 8 runs: from 5 s (10 atoms, 784 k-points, 6 steps) to 27 s (20 atoms, 810 k-points, spin-polarised, 5 steps) on 16 vCPUs (AMD EPYC), summing to 1.8 min.", "r²SCAN single point with band energies (20 atoms, 810 k-points, bands at 242 k-points, spin-polarised): 35 s on 16 vCPUs (AMD EPYC).", "Together these used 76 vCPU-minutes."]}}